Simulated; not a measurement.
{"formula": "Sc3VO6", "space_group": "R-3", "property": "magnetic ordering temperature, exchange couplings and magnons", "method": {"name": "r²SCAN+U (U = 1 eV on V) fit to collinear orders' energies, with a classical Monte Carlo", "program": "The DFT code and UppASD 6.0.2", "known_error": "On oxides and fluorides with a U it was mostly too low, and came within a quarter of the measured ordering temperature for 7 of 9 in our first test but only 1 of 11 in a second, where it gave 0.1 to 2 times the measured one, and it was far too high for a ferromagnetic iodide."}, "notes": ["These values belong to the calculated collinear order, which may well not be the real one, and another order would have others.", "The couplings are from the energies of collinear orders, with the relaxed crystal held. 13 runs were made, in cells of up to 40 atoms. The k-meshes have 24 to 54 points.", "The Curie–Weiss temperature is much rougher than an ordering temperature, and can have the wrong sign where couplings compete.", "A coupling's neighbours are the number of such pairs that an atom of its first site has, on average.", "With the same couplings, quantum spins S would have mean-field and Curie–Weiss temperatures (S + 1)/S times as large as these classical ones.", "With a U the couplings and magnons may still be too strong. Classical spins order too low, which can hide that in the temperature.", "An element's sites are numbered as they come in the structure.", "The remaining notes are on the crystal's structure and ground state.", "In our tests on oxides, the gap in r²SCAN with a U missed measured ones by 0.5 eV on average, and was about as often too wide as too narrow.", "r²SCAN+U can choose the wrong magnetic order, or give one to a crystal that really has none."], "caution": "Some of these results are doubtful; see the notes after them.", "values": {"curie_temperature_K": 1.3, "mean_field_temperature_K": 2.0, "curie_weiss_temperature_K": 1.9, "model_keeps_the_order": true, "magnon_bandwidth_meV": null, "mean_spins_with_what_they_induce_μB": {"V1": 2.0, "V2": 2.0}, "chief_couplings": [{"pair": "V1–V2", "distance_Å": 5.12, "neighbours": 2, "J_meV": 0.06}, {"pair": "V1–V2", "distance_Å": 5.37, "neighbours": 6, "J_meV": 0.1}, {"pair": "V1–V1", "distance_Å": 6.13, "neighbours": 6, "J_meV": -0.02}, {"pair": "V1–V1", "distance_Å": 8.52, "neighbours": 6, "J_meV": 0.01}, {"pair": "V2–V2", "distance_Å": 6.13, "neighbours": 6, "J_meV": -0.06}, {"pair": "V2–V2", "distance_Å": 8.52, "neighbours": 6, "J_meV": 0.0}]}, "structure": {"cell": {"a": 8.817, "c": 10.244}, "sites": [["Sc", "18f", 0.0427, 0.2678, 0.2046], ["V", "3a", 0, 0, 0], ["V", "3b", 0, 0, 0.5], ["O", "18f", 0.0243, 0.2101, 0.4002], ["O", "18f", 0.027, 0.1873, 0.8768]], "relaxed_in": "r²SCAN+U (U = 1 eV on V)", "starting_structure": "a calculated one from the Alexandria database"}, "ground_state": {"method": "r²SCAN+U", "program": "dft", "energy_above_hull_meV_per_atom": 3, "magnetic_order": "ferromagnetic", "kind_of_order_is_decided_in_this_method": false}, "notes_on_the_results": {"notes": ["They are fitted to E = −Σ J e·e over pairs of unit vectors, so a positive J favours parallel spins. There are 6 couplings, out to 8.5 Å, which take in those of longer bonds. The fit misses the energies by 0.00 meV per spin, where those energies span 0.71 meV per spin.", "All of one atom's couplings add up to: V1 +0.65, V2 +0.34 meV.", "Cooled in UppASD, the model ends in a spiral or canted state, under 0.01 meV per spin below this order. That gain is only 0.1% of the cooled state's energy. In that state the V1–V2 pairs at 5.37 Å that are parallel in this order have a mean cosine of +0.95, and the V2–V2 pairs at 6.13 Å that are parallel in this order have a mean cosine of +0.82. That is so near to this order that it counts as the same.", "Couplings that oppose this order cancel 33% of those that favour it. The Monte Carlo's figure is sensitive to errors in that share.", "Since this order isn't stable in the model, it has no magnons.", "The remaining notes are on the crystal's structure and ground state.", "The magnetic order is undecided, since the lowest states are too close to rank with confidence.", "The gap depends on the order: in r²SCAN+U and on the same k-points, another state, with opposed spins and no net moment, has a gap that is 0.17 eV wider."]}, "run_times": {"this_property": ["r²SCAN+U single point, 11 runs (40 atoms, spin-polarised): from 11 s (3×3×3 k-mesh) to 48 s (24 k-points) on 16 vCPUs, summing to 4.6 min.", "r²SCAN+U single point, 2 runs (20 atoms, 54 k-points, spin-polarised): 11 s each on 4 vCPUs (AMD EPYC).", "UppASD, classical Heisenberg Monte Carlo temperature scan with the model's ground state (2 spins and 20 couplings per cell, supercells of some thousands of spins): 49 s on 16 vCPUs (AMD EPYC).", "Together these used 88 vCPU-minutes."]}}